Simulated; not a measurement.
{"formula": "SmMoO4Cl", "space_group": "C2/m", "property": "pair of antisites", "of": {"defect": "Mo and Sm on each other's sites", "charge": 0}, "method": {"name": "r²SCAN supercell, relaxed in a fixed cell", "program": "our DFT code", "known_error": "It wasn't checked against measurement; in our tests larger cells changed it by up to 0.52 eV, and may change it by more where the two atoms aren't neighbours or leave their sites."}, "notes": ["Only the neutral defect was calculated, though in a crystal with a gap a charged one may cost less.", "The remaining notes are on the crystal's structure and ground state.", "Sm is calculated as trivalent, with its 4f electrons held in the core, so their moment and levels are left out. Its PAW file is pslibrary's, regenerated with an added f projector that was set by agreement with VASP.", "Sm's empty 4f level may really lie below the conduction band, and narrow the gap.", "The gap in r²SCAN is usually too narrow, unless a real 4f level lies inside it."], "caution": "Some of these results are doubtful; see the notes after them.", "structure": {"cell": {"a": 10.383, "b": 7.38, "c": 6.918, "beta": 106.84}, "sites": [["Sm", "4i", 0.2229, 0, 0.1125], ["Mo", "4i", 0.3626, 0, 0.7324], ["O", "4i", 0.2947, 0, 0.4709], ["O", "4i", 0.4617, 0, 0.2053], ["O", "8j", 0.1969, 0.3142, 0.1513], ["Cl", "4i", 0.0104, 0, 0.7621]], "relaxed_in": "r²SCAN", "starting_structure": "a calculated one from the Materials Project"}, "values": {"energy_to_exchange_two_nearby_atoms_eV": null}, "ground_state": {"method": "r²SCAN", "program": "our DFT code", "energy_above_hull_meV_per_atom": 0, "magnetic_order_without_4f_moments": "none"}, "notes_on_the_results": {"notes": ["Its energy isn't settled. Of the 41 atoms over 5.0 Å away, it moves 1 by more than the 0.5 Å that is allowed. The largest such move is O's 0.53 Å, so the supercell may be too small for it, or the crystal unstable. In a supercell of 84 atoms that repeats every 10.4 Å, the calculation gave 6.20 eV for the exchange of Mo–Sm (3.35 Å). A lone swap's energy in this crystal may be very different, so nothing here counts as a value. A learned potential (PET-OMat) gave DFT its first guess."]}, "run_times": {"this_property": ["The learned potential PET-OMat, relaxations of a supercell with an antisite pair (84 atoms, 1 defect position): 2.7 min on 16 vCPUs (AMD EPYC).", "Our DFT code, r²SCAN relaxation in a fixed cell, 3 runs (84 atoms, 5 k-points): from 43 s (10 steps) to 49 s (9 steps) on 16 vCPUs (AMD EPYC), summing to 2.3 min.", "Our DFT code, r²SCAN single point, 5 runs (84 atoms): from 34 s to 47 s (both of those: 5 k-points, spin-polarised) on 16 vCPUs (AMD EPYC), summing to 3.4 min.", "Our DFT code, r²SCAN single point, 2 runs (14 atoms): 11 s (30 k-points) and 12 s (72 k-points) on 4 vCPUs (AMD EPYC).", "Together these used 2.3 vCPU-hours.", "Its runs, timed or not, include those on the perfect crystal."]}}